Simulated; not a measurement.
{"formula": "Cs2TlNiOF5", "space_group": "I4mm", "property": "magnetic ordering temperature, exchange couplings and magnons", "method": {"name": "r²SCAN+U (U = 2.4 eV on Ni) fit to collinear orders' energies, with a classical Monte Carlo", "program": "The DFT code and UppASD 6.0.2", "known_error": "On oxides and fluorides with a U it was mostly too low, and came within a quarter of the measured ordering temperature for 7 of 9 in our first test but only 1 of 11 in a second, where it gave 0.1 to 2 times the measured one, and it was far too high for a ferromagnetic iodide."}, "notes": ["The couplings are from the energies of collinear orders, with the relaxed crystal held. 14 runs were made, in cells of up to 40 atoms. The k-meshes have 16 to 36 points.", "The magnons are from linear spin-wave theory without anisotropy.", "The Curie–Weiss temperature is much rougher than an ordering temperature, and can have the wrong sign where couplings compete.", "A coupling's neighbours are the number of such pairs that an atom of its first site has, on average.", "With the same couplings, quantum spins S would have mean-field and Curie–Weiss temperatures (S + 1)/S times as large as these classical ones.", "With a U the couplings and magnons may still be too strong. Classical spins order too low, which can hide that in the temperature.", "The values leave out spin–orbit coupling.", "The remaining notes are on the crystal's structure and ground state.", "In our tests on five chlorides and bromides, the gap in r²SCAN with a U was up to 1.5 eV too narrow. We have tested no fluoride, whose gap may be several eV too narrow.", "r²SCAN+U can choose the wrong magnetic order, or give one to a crystal that really has none."], "values": {"neel_temperature_K": 35, "mean_field_temperature_K": 46, "curie_weiss_temperature_K": -51, "model_keeps_the_order": true, "magnon_bandwidth_meV": 12, "fastest_magnon_speed_km_per_s": 7.9, "slowest_magnon_speed_km_per_s": 5.8, "mean_spins_with_what_they_induce_μB": {"Ni": 2.0}, "chief_couplings": [{"pair": "Ni–Ni", "distance_Å": 6.22, "neighbours": 4, "spins": "parallel", "J_meV": -0.1}, {"pair": "Ni–Ni", "distance_Å": 6.25, "neighbours": 8, "spins": "opposed", "J_meV": -1.56}, {"pair": "Ni–Ni", "distance_Å": 8.8, "neighbours": 4, "spins": "parallel", "J_meV": 0.03}, {"pair": "Ni–Ni", "distance_Å": 8.89, "neighbours": 2, "spins": "parallel", "J_meV": -0.17}]}, "structure": {"cell": {"a": 6.222, "c": 8.889}, "sites": [["Cs", "4b", 0, 0.5, 0], ["Tl", "2a", 0, 0, 0.2283], ["Ni", "2a", 0, 0, 0.7828], ["O", "2a", 0, 0, 0.0066], ["F", "2a", 0, 0, 0.4596], ["F", "8c", 0.2263, 0.2263, 0.7533]], "relaxed_in": "r²SCAN+U (U = 2.4 eV on Ni)", "starting_structure": "a calculated one from the Alexandria database"}, "ground_state": {"method": "r²SCAN+U", "program": "dft", "energy_above_hull_meV_per_atom": 108, "magnetic_order": "antiferromagnetic"}, "notes_on_the_results": {"notes": ["They are fitted to E = −Σ J e·e over pairs of unit vectors, so a positive J favours parallel spins. There are 4 couplings, out to 8.9 Å, which take in those of longer bonds. The fit misses the energies by 0.01 meV per spin, where those energies span 12 meV per spin.", "All of one atom's couplings add up to: Ni +11.9 meV. In such a sum each counts as positive where it favours this order. In the model, parallel spins lie 12 meV per spin above this order, with the structure held.", "In the model this order is stable against every small turn, so no spiral, canting or other order lies lower."]}, "run_times": {"this_property": ["r²SCAN+U single point, 10 runs (spin-polarised): from 37 s (20 atoms, 36 k-points) to 73 s (40 atoms, 16 k-points) on 4 vCPUs (Intel Xeon), summing to 8.9 min.", "r²SCAN+U single point, 4 runs (40 atoms, spin-polarised): from 9 s (18 k-points) to 23 s (16 k-points) on 16 vCPUs, summing to 72 s.", "UppASD, classical Heisenberg Monte Carlo temperature scan with the model's ground state and spin waves (2 spins and 18 couplings per cell, supercells of some thousands of spins): 18 s on 16 vCPUs (AMD EPYC).", "Together these used 60 vCPU-minutes."]}}